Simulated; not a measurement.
{"title": "On fluorinated β-Ga₂O₃(010), with 11.6 F per nm², one Ga atom takes 1 C₂H₅ in exchange for the surface's halide", "sort": "ligand exchange", "process": "A model of a step in thermal atomic layer etching. Materials and reagents are varied systematically, so this pair needn't be a known or workable etch.", "surface": "fluorinated β-Ga₂O₃(010), with 11.6 F per nm². The reacting atom is one of the top Ga atoms, chosen for its bonds to F. It starts with 3 F and 2 O as neighbours, of which no F is terminal.", "notation": "Each energy is that of its equation's right side less the left, so it's negative where energy is released. What isn't in square brackets is a gas.", "series": [{"series": "On fluorides and fluorinated surfaces, a metal atom takes 1 C₂H₅ in exchange for the surface's halide", "what_changes": "the surface", "here": "fluorinated β-Ga₂O₃(010), with 11.6 F per nm²"}, {"series": "On fluorinated β-Ga₂O₃(010), with 11.6 F per nm², one Ga atom takes 1 of an anionic ligand in exchange for the surface's halide", "what_changes": "the ligand", "here": "C₂H₅"}, {"series": "On fluorinated β-Ga₂O₃(010), with 11.6 F per nm², one Ga atom takes one C₂H₅ after another", "what_changes": "their number", "here": 1}], "method": {"slab": "The slab was cut from the bulk crystal, with 6 planes, of which the lowest 2 are held. Some of the top layer's O were each exchanged for two F, at places that were sought with the learned potential PET-MAD and ranked in r²SCAN+rVV10. Its back has the same ending, which is held too. For this record DFT relaxed all but the 48 held atoms of the slab's 136 (Ga₄₈O₅₆F₃₂), in a periodic cell of 11.59 by 12.21 Å at 104° (1.37 nm²) that is 30 Å high.", "dft": "Plane-wave PAW DFT in our DFT code, with a cutoff of 570 eV (around which the plane waves fade out), the Γ point alone, Gaussian smearing of 0.02 eV and a dipole correction. Each gas is one molecule in a box, at the same cutoff. Structures were converged on r²SCAN+rVV10's own forces, to 0.03 eV/Å unless a doubt says otherwise, by our optimiser, in which a learned potential only chooses the next point. Each energy is then a single point with a search for lower electronic states, magnetic ones included. The values in HSE06-D3(BJ), rev-vdW-DF2, RPBE and ωB97M-V are such single points on r²SCAN+rVV10's structures, and not those methods' own minima or saddles. RPBE has no dispersion term, so can put a state that dispersion binds, as it does a large adsorbed molecule, far too high.", "search": "Each changed surface was searched with the potential PET-MAD-S 1.6, learned from r²SCAN without spin, with D3(BJ) added, in 144 to 624 relaxations from random starts, short hot dynamics, ligands placed anew and hops of anions. Only forms in which every ligand is whole and bonded to the reacting atom, and no other metal atom has moved by over 1.6 Å, were counted. Those counts include a deeper search, from new starts and with more moves of anions, for the surface without its Ga atom and 3 F. The vacancy was also searched without the limit on moves. Molecules' shapes and spins were searched with the learned potential OrbMol-v2. DFT relaxed the lowest one or few of each, and its own lowest is given. A lower form may exist."}, "known_errors": ["This sort missed our check against the temperatures at which chlorosilanes and TiCl₄ begin to etch fluoride powders, which tests only an order. Over 17 cases, the energy of an atom's whole removal from one flat face in r²SCAN+rVV10 put 28 of 38 like pairs (74%) in the measured order, where the mark was 75% and chance gives 50%. Those cases rest on seven slabs, and no other ligand or sort of surface was tested.", "A search with twice the effort and another seed led DFT to a form of one of the changed surfaces over 0.1 eV lower in 11 of 46 repeated cases (by up to 1.33 eV). Those repeats were made without any deeper search. On halides, slabs with 1.5 to 2.1 times the atoms changed 12 cases' energies by 0.076 eV on average (2.1% of their mean size), and by at most 0.22. VASP, on the same structures and where it found the same total moments, changed 26 cases' energies by 0.035 eV on average (1.3% of their mean size), and by at most 0.18. A finer k-mesh changed 24 cases' energies by 0.007 eV on average (0.2% of their mean size), and by at most 0.08.", "With two or more ligands on the atom, one search alone can miss a far lower form. ", "Molecules and crystals passed our check of the changes between like cases, against measured or tabulated enthalpies, which include the vibrations that these energies lack. r²SCAN+rVV10's mean errors, with their shares of the enthalpies' mean size, were 0.17 eV (5%) for 19 sublimations of halides, 0.10 eV (9%) for 13 gaseous dimers and adducts, 0.31 eV (33%) for 9 gas reactions that each exchange two to four F for Cl (half of it from InF₃ alone) and 0.33 eV (35%) for 4 reactions that form gaseous acetylacetonates. In the first two groups its values mostly lie above the enthalpies. On r²SCAN+rVV10's structures the four shares were 4, 8, 50 and 52% in HSE06-D3(BJ); 11, 10, 39 and 46% in rev-vdW-DF2; 43, 42, 41 and 53% in RPBE; 4, 5, 35 and 24% in ωB97M-V.", "Energies are electronic ones, extrapolated to no smearing, with no zero-point, thermal or entropy terms and no spin–orbit coupling. They hold for this slab and coverage, and the slab's size wasn't varied for this case.", "These are differences between minima. No barrier was calculated, nor any decomposition of the ligands, and each gas is the one written molecule, though some would condense or form larger ones."], "values": [{"quantity": "energy to take up the last ligand from its acid", "definition": "[the starting surface] + C₂H₆ → [the surface with 1 C₂H₅ on its Ga atom and 1 F fewer] + HF", "eV": {"r²SCAN+rVV10": 1.04, "HSE06-D3(BJ)": 0.68, "rev-vdW-DF2": 0.74, "RPBE": 0.69, "ωB97M-V": 1.0}, "agreement": "The 4 methods with dispersion agree on the sign, and span 0.36 eV, or 35% of r²SCAN+rVV10's value. RPBE, without dispersion, has the same sign as r²SCAN+rVV10."}, {"quantity": "energy for the atom to leave with its ligands", "definition": "[the surface with 1 C₂H₅ on its Ga atom and 1 F fewer] → [the surface without its Ga atom and 3 F] + GaF₂(C₂H₅)", "eV": {"r²SCAN+rVV10": 4.52, "HSE06-D3(BJ)": 4.17, "rev-vdW-DF2": 3.74, "RPBE": 2.08, "ωB97M-V": 4.44}, "agreement": "The 4 methods with dispersion agree on the sign, and span 0.78 eV, or 17% of r²SCAN+rVV10's value. RPBE, without dispersion, has the same sign as r²SCAN+rVV10."}, {"quantity": "energy for the atom to leave as its plain halide", "definition": "[the starting surface] → [the surface without its Ga atom and 3 F] + GaF₃", "eV": {"r²SCAN+rVV10": 4.97, "HSE06-D3(BJ)": 4.35, "rev-vdW-DF2": 3.98, "RPBE": 2.21, "ωB97M-V": 4.9}, "agreement": "The 4 methods with dispersion agree on the sign, and span 0.99 eV, or 20% of r²SCAN+rVV10's value. RPBE, without dispersion, has the same sign as r²SCAN+rVV10."}, {"quantity": "energy of the whole removal from this site", "definition": "[the starting surface] + C₂H₆ → [the surface without its Ga atom and 3 F] + GaF₂(C₂H₅) + HF", "eV": {"r²SCAN+rVV10": 5.56, "HSE06-D3(BJ)": 4.85, "rev-vdW-DF2": 4.48, "RPBE": 2.76, "ωB97M-V": 5.44}, "agreement": "The 4 methods with dispersion agree on the sign, and span 1.08 eV, or 19% of r²SCAN+rVV10's value. RPBE, without dispersion, has the same sign as r²SCAN+rVV10."}, {"quantity": "energy of the vacancy's healing", "definition": "[the surface without its Ga atom and 3 F] → [the surface without its Ga atom and 3 F, with its other metal atoms free to change sites]", "eV": {"r²SCAN+rVV10": -1.22, "HSE06-D3(BJ)": -1.05, "rev-vdW-DF2": -0.94, "RPBE": -0.64, "ωB97M-V": -1.12}, "agreement": "The 4 methods with dispersion agree on the sign, and span 0.28 eV, or 23% of r²SCAN+rVV10's value. RPBE, without dispersion, has the same sign as r²SCAN+rVV10."}, {"quantity": "dimerisation energy of the product", "definition": "2 GaF₂(C₂H₅) → (GaF₂(C₂H₅))₂", "eV": {"r²SCAN+rVV10": -1.93, "HSE06-D3(BJ)": -1.71, "rev-vdW-DF2": -1.57, "RPBE": -1.12, "ωB97M-V": -1.82}, "agreement": "The 4 methods with dispersion agree on the sign, and span 0.36 eV, or 19% of r²SCAN+rVV10's value. RPBE, without dispersion, has the same sign as r²SCAN+rVV10."}, {"quantity": "energy to take up the last ligand from another reagent", "definition": "[the starting surface] + Zn(C₂H₅)₂ → [the surface with 1 C₂H₅ on its Ga atom and 1 F fewer] + ZnF(C₂H₅)", "eV": {"r²SCAN+rVV10": -0.28, "HSE06-D3(BJ)": -0.53, "rev-vdW-DF2": -0.53, "RPBE": -0.6, "ωB97M-V": -0.26}, "agreement": "The 4 methods with dispersion agree on the sign, and span 0.27 eV, or 96% of r²SCAN+rVV10's value. RPBE, without dispersion, has the same sign as r²SCAN+rVV10."}, {"quantity": "energy of the whole removal from this site by that reagent", "definition": "[the starting surface] + Zn(C₂H₅)₂ → [the surface without its Ga atom and 3 F] + GaF₂(C₂H₅) + ZnF(C₂H₅)", "eV": {"r²SCAN+rVV10": 4.24, "HSE06-D3(BJ)": 3.64, "rev-vdW-DF2": 3.21, "RPBE": 1.48, "ωB97M-V": 4.18}, "agreement": "The 4 methods with dispersion agree on the sign, and span 1.03 eV, or 24% of r²SCAN+rVV10's value. RPBE, without dispersion, has the same sign as r²SCAN+rVV10."}], "notes": ["With 1 C₂H₅, 2 of the surface's own F have gone to new sites, and that state's energy includes this, on which the methods can differ much.", "The energies of leaving and removal are to the vacancy at the atom's own site. Adding the energy of healing gives them once its neighbours have moved."], "states": {"about": "All of these are r²SCAN+rVV10's, unless a key names another method. An atom's number is its place in the cell, and a bonded neighbour is any atom within about 1.3 times the sum of the covalent radii. A slab's gap and edges are those of the whole thin slab at its k-points, surface states and underside included, so they aren't the material's own. Where a molecule has no bound empty level, its LUMO is a state of its box. The dipole is the whole cell's, and is positive where its positive end is on top. Numbers differ from state to state. Positions are those of the reacting atom, its ligands and their bonded neighbours, or of the atoms around a vacancy, with the vacuum along +z.", "each": [{"state": "the starting surface", "formula": "Ga₄₈O₅₆F₃₂", "bonded_neighbours_Å": {"Ga125": "O102 1.85, O116 1.87, F109 1.93, F131 1.94, F129 1.98"}, "bonds_that_tie_it_to_the_surface_Å": {"Ga125": [1.85, 1.87, 1.93, 1.94, 1.98]}, "bader_charges_e": {"Ga125": 2.11}, "gap_eV": {"r²SCAN+rVV10": 3.34, "HSE06-D3(BJ)": 4.58}, "band_edges_from_the_vacuum_eV": {"r²SCAN+rVV10": {"highest_filled": -8.92, "lowest_empty": -5.59}, "HSE06-D3(BJ)": {"highest_filled": -9.83, "lowest_empty": -5.24}}, "dipole_e_Å": 0.0, "positions_Å": "O102 4.33 -0.01 13.62; F109 5.69 2.14 14.81; O116 2.88 2.11 14.84; Ga125 4.26 0.91 15.23; F129 5.79 0.00 16.08; F131 2.89 0.00 16.27"}, {"state": "the surface with 1 C₂H₅ on its Ga atom and 1 F fewer", "formula": "Ga₄₈C₂H₅O₅₆F₃₁", "other_starts_relaxed_by_dft_lie_higher_by_eV": [0.08, 0.08, 0.11], "bonded_neighbours_Å": {"Ga124": "O115 1.87, O102 1.93, C136 1.94, F109 1.95"}, "bonds_that_tie_it_to_the_surface_Å": {"Ga124": [1.87, 1.93, 1.95]}, "ligands'_bonds_to_metal_atoms_Å": ["C₂H₅: C136–Ga124 1.94"], "rise_from_its_starting_place_Å": 0.13, "bader_charges_e": {"Ga124": 1.65, "C136": -0.34, "sum over the ligands": -0.17}, "gap_eV": {"r²SCAN+rVV10": 2.39, "HSE06-D3(BJ)": 3.27}, "band_edges_from_the_vacuum_eV": {"r²SCAN+rVV10": {"highest_filled": -8.26, "lowest_empty": -5.86}, "HSE06-D3(BJ)": {"highest_filled": -8.85, "lowest_empty": -5.58}}, "dipole_e_Å": -0.3, "positions_Å": "O102 4.32 0.04 13.68; F109 5.73 2.09 14.82; O115 2.79 2.09 14.85; Ga124 4.21 0.99 15.36; C136 4.35 0.33 17.18; C137 4.97 1.40 18.09; H138 4.92 -0.59 17.19; H139 3.33 0.11 17.48; H140 5.98 1.65 17.79; H141 5.02 1.01 19.11; H142 4.37 2.31 18.11"}, {"state": "C₂H₆", "formula": "C₂H₆", "bonded_neighbours_Å": {"H1": "C2 1.09"}, "bader_charges_e": {"H1": -0.02, "C2": 0.06}}, {"state": "HF", "formula": "HF", "bonded_neighbours_Å": {"H1": "F2 0.92"}, "bader_charges_e": {"H1": 0.72, "F2": -0.72}}, {"state": "the surface without its Ga atom and 3 F", "formula": "Ga₄₇O₅₆F₂₉", "other_starts_relaxed_by_dft_lie_higher_by_eV": [0.31], "bonded_neighbours_Å": {"Ga125": "F129 1.74, O103 1.90, O102 1.94, O115 1.96, O113 2.07", "O115": "Ga117 1.78, Ga99 1.89, Ga125 1.96", "O102": "Ga81 1.84, Ga98 1.87, Ga125 1.94", "Ga117": "F131 1.72, F110 1.94, O115 1.78, O90 1.88", "F129": "Ga125 1.74", "F127": "Ga124 1.72", "Ga97": "O112 1.91, O101 1.92, O85 1.93, O105 2.07, O73 2.13, F110 1.94", "Ga124": "F127 1.72, F109 1.87, O114 1.83, O101 1.87"}, "gap_eV": {"r²SCAN+rVV10": 3.19, "HSE06-D3(BJ)": 4.46}, "dipole_e_Å": -0.48, "positions_Å": "Ga97 4.27 13.74 13.60; O102 1.35 11.76 13.66; O115 -0.17 13.72 14.86; Ga117 1.11 14.94 15.05; Ga124 4.48 10.82 15.21; Ga125 -0.06 11.77 14.98; F127 4.19 11.77 16.62; F129 -0.16 11.69 16.72"}, {"state": "GaF₂(C₂H₅)", "formula": "GaC₂H₅F₂", "bonded_neighbours_Å": {"Ga1": "F3 1.74, F2 1.74, C4 1.93"}, "bader_charges_e": {"Ga1": 1.7, "F2": -0.73, "F3": -0.73, "C4": -0.34}, "homo_lumo_gap_eV": {"r²SCAN+rVV10": 6.44, "HSE06-D3(BJ)": 7.2}, "positions_Å": "Ga1 7.22 7.78 7.85; F2 7.38 8.08 6.14; F3 6.31 6.32 8.11; C4 7.96 8.93 9.21; C5 8.75 10.11 8.64; H6 8.58 8.30 9.85; H7 7.12 9.27 9.83; H8 8.13 10.74 8.01; H9 9.59 9.78 8.04; H10 9.14 10.73 9.45"}, {"state": "GaF₃", "formula": "GaF₃", "bonded_neighbours_Å": {"Ga1": "F4 1.72, F2 1.72, F3 1.72"}, "bader_charges_e": {"Ga1": 2.07, "F4": -0.69}}, {"state": "the surface without its Ga atom and 3 F, with its other metal atoms free to change sites", "formula": "Ga₄₇O₅₆F₂₉", "other_starts_relaxed_by_dft_lie_higher_by_eV": [0.27, 0.5], "bonded_neighbours_Å": {"Ga124": "O112 1.88, O114 1.89, O102 1.91, O103 1.95, F127 1.94", "O114": "Ga116 1.81, Ga124 1.89, Ga99 1.94", "O102": "Ga81 1.82, Ga98 1.89, Ga124 1.91", "Ga116": "F130 1.72, F126 1.92, O114 1.81, O90 1.85", "F127": "Ga125 1.87, Ga124 1.94", "Ga97": "O85 1.89, O111 1.89, O101 1.93, O105 2.02, O73 2.20, F126 1.94", "Ga98": "O86 1.87, O112 1.88, O102 1.89, O107 1.96, O74 1.98", "Ga125": "F128 1.86, F127 1.87, F110 1.90, F109 1.90, O103 2.02, O104 2.03"}, "gap_eV": {"r²SCAN+rVV10": 3.37, "HSE06-D3(BJ)": 4.61}, "dipole_e_Å": -0.31}, {"state": "(GaF₂(C₂H₅))₂", "formula": "Ga₂C₄H₁₀F₄", "other_starts_relaxed_by_dft_lie_higher_by_eV": [0.07], "bonded_neighbours_Å": {"Ga1": "F2 1.74, F3 1.93, F12 1.93, C4 1.93", "Ga11": "F13 1.74, F3 1.93, F12 1.93, C14 1.93"}, "bader_charges_e": {"Ga1": 1.76, "Ga11": 1.76, "F13": -0.74, "C14": -0.34}}, {"state": "Zn(C₂H₅)₂", "formula": "ZnC₄H₁₀", "bonded_neighbours_Å": {"Zn1": "C2 1.93, C9 1.93"}, "bader_charges_e": {"Zn1": 0.78, "C9": -0.31}}, {"state": "ZnF(C₂H₅)", "formula": "ZnC₂H₅F", "bonded_neighbours_Å": {"Zn1": "F2 1.74, C3 1.90"}, "bader_charges_e": {"Zn1": 0.99, "F2": -0.72, "C3": -0.27}}]}, "run_times": ["r²SCAN+rVV10 relaxation in our DFT code, with the learned potential PET-MAD choosing the steps, 11 runs (132 to 142 atoms): 33 to 250 s each on 16 vCPUs (AMD EPYC).", "r²SCAN+rVV10 single point in our DFT code, with a search for lower electronic states, 11 runs (132 to 142 atoms): 56 to 214 s each on 16 vCPUs (AMD EPYC, Intel Xeon).", "search for low forms with the learned potential PET-MAD and D3(BJ), 3 runs (132 to 142 atoms): 922 to 3,575 s each on 16 vCPUs (AMD EPYC, Intel Xeon).", "search for low forms with the learned potential PET-MAD and D3(BJ), 3 runs (132 to 136 atoms): 1,759 to 1,982 s each on 32 vCPUs (AMD EPYC, Intel Xeon).", "rev-vdW-DF2 single point in our DFT code, with a search for lower electronic states, 4 runs (132 to 142 atoms): 44 to 183 s each on 16 vCPUs (AMD EPYC, Intel Xeon).", "RPBE single point in our DFT code, with a search for lower electronic states, 4 runs (132 to 142 atoms): 32 to 63 s each on 16 vCPUs (AMD EPYC).", "HSE06-D3(BJ) single point in our DFT code, with a search for lower electronic states, 4 runs (132 to 142 atoms): 14 to 20 s each on one H200.", "ωB97M-V single point in our DFT code, with a search for lower electronic states, 4 runs (132 to 142 atoms): 28 to 46 s each on one H200.", "search for a molecule's low forms with the learned potential OrbMol-v2, 7 runs (2 to 19 atoms): 11 to 73 s each on 8 vCPUs (AMD EPYC, Intel Xeon).", "r²SCAN+rVV10 relaxation of a molecule in our DFT code, with the learned potential OrbMol-v2 choosing the steps, 8 runs (2 to 20 atoms): 12 to 40 s each on 16 vCPUs (AMD EPYC).", "r²SCAN+rVV10 single point of a molecule in our DFT code, with a search for lower electronic states, 6 runs (2 to 15 atoms): 29 to 62 s each on 8 vCPUs (AMD EPYC).", "rev-vdW-DF2 single point of a molecule in our DFT code, with a search for lower electronic states, 6 runs (2 to 15 atoms): 18 to 36 s each on 8 vCPUs (AMD EPYC).", "RPBE single point of a molecule in our DFT code, with a search for lower electronic states, 6 runs (2 to 15 atoms): 9 to 18 s each on 8 vCPUs (AMD EPYC).", "HSE06-D3(BJ) single point of a molecule in our DFT code, with a search for lower electronic states, 3 runs (2 to 8 atoms): 19 to 24 s each on 8 vCPUs (AMD EPYC).", "ωB97M-V single point of a molecule in our DFT code, with a search for lower electronic states, 3 runs (2 to 8 atoms): 61 to 66 s each on 8 vCPUs (AMD EPYC).", "HSE06-D3(BJ) single point of a molecule in our DFT code, with a search for lower electronic states, 3 runs (9 to 15 atoms): 10 to 13 s each on one H200.", "ωB97M-V single point of a molecule in our DFT code, with a search for lower electronic states, 3 runs (9 to 15 atoms): 14 to 20 s each on one H200.", "r²SCAN+rVV10 single point of a molecule in our DFT code, with a search for lower electronic states, 2 runs (20 atoms): 52 to 61 s each on 16 vCPUs (AMD EPYC, Intel Xeon).", "rev-vdW-DF2 single point of a molecule in our DFT code, with a search for lower electronic states (20 atoms): 36 s on 16 vCPUs (AMD EPYC).", "RPBE single point of a molecule in our DFT code, with a search for lower electronic states (20 atoms): 30 s on 16 vCPUs (Intel Xeon 6975P-C).", "HSE06-D3(BJ) single point of a molecule in our DFT code, with a search for lower electronic states (20 atoms): 75 s on 16 vCPUs (AMD EPYC).", "ωB97M-V single point of a molecule in our DFT code, with a search for lower electronic states (20 atoms): 216 s on 16 vCPUs (AMD EPYC)."]}